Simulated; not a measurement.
{"formula": "LaZn3Ge", "space_group": "Cmcm", "property": "Bader charges", "method": {"name": "r²SCAN, with Bader's analysis of the density", "program": "our DFT code", "known_error": "In our tests on over 100 crystals, our DFT code's and VASP's mean charges of an element differed by 0.01 e in the median, and by about 0.3 e at most, in perchlorates, where our DFT code's match a calculation with all the electrons."}, "notes": ["Sites are numbered by element in the order of the structure's list, and are given only where an element's atoms differ by 0.05 e or more.", "A Bader charge is not an oxidation state: in a salt it's usually smaller, and in an alloy it also counts how the atoms share the space.", "Our own script averages the atoms' charges, and gives any maximum of the density on a bond between two like atoms of a non-metal or metalloid to those atoms.", "Electrons between the atoms, as in an electride, count as an atom's unless the density has a maximum there."], "structure": {"cell": {"a": 6.079, "b": 10.53, "c": 6.001}, "sites": [["La", "4c", 0, 0.2486, 0.25], ["Zn", "4c", 0, 0.8736, 0.25], ["Zn", "8e", 0.2497, 0, 0], ["Ge", "4c", 0, 0.6373, 0.25]], "relaxed_in": "r²SCAN", "starting_structure": "a calculated one from the Alexandria database"}, "values": {"mean_charges_e": {"La": 1.48, "Zn": -0.2, "Ge": -0.88}, "charges_of_unlike_sites_e": {"Zn1": -0.39, "Zn2": -0.1}, "mean_basin_volumes_Å3": {"La": 22.7, "Zn": 17.0, "Ge": 22.5}}, "ground_state": {"method": "r²SCAN", "program": "our DFT code", "energy_above_hull_meV_per_atom": 0, "magnetic_order": "none"}, "run_times": {"this_property": ["Our DFT code, r²SCAN single point with Bader charges (10 atoms, 448 k-points): 37 s on 4 vCPUs (AMD EPYC)."]}}